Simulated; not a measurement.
{"formula": "Y4AuZn3", "space_group": "P4/mmm", "property": "relaxed structure and formation energy", "method": {"name": "r²SCAN", "program": "dft", "known_error": "On alloys and other crystals with few anions or none in our tests, it missed measured formation enthalpies by 0.05 eV per atom and volumes by 1.5% on average. Its competing phases and elements may have used one too. Put on one zero, their energies agreed within 0.13 meV per atom in nine of ten, but about one magnetic run in fifty ended in another state."}, "notes": ["A learned potential took the relaxation's first steps, and DFT finished it. No distortion of lower symmetry was looked for, except any that an order of spins or orbitals brings, so the crystal may be unstable against one.", "The values with spin–orbit coupling rest on a further run, with no atom moved. All the others leave it out.", "The hull is built from a list of measured and predicted phases of these elements, in the same method. Most of those were relaxed by a learned potential and then loosely by DFT, which in a few left the potential's cell as it was.", "In our tests the cohesive energies of 22 transition metals missed by 0.4 eV per atom on average, and a compound carries its elements' errors in proportion.", "The states at the Fermi level are averaged over about 0.1 eV.", "A label such as Y1 counts that element's sites, in the structure's order.", "The formation energy is relative to hcp Y (ferromagnetic in r²SCAN, unlike the real metal; the moments lower that metal by about 40 meV per Y atom), fcc Au and hcp Zn.", "Our list of phases has no other structure of this formula, so none was compared."], "values": {"formation_energy_eV_per_atom": -0.524, "energy_above_hull_meV_per_atom": 8, "cohesive_energy_eV_per_atom": 3.56, "band_gap_eV": 0.0, "states_at_fermi_level_per_eV_per_atom": 0.78, "unenhanced_sommerfeld_coefficient_mJ_per_K2_per_mol_of_atoms": 1.84, "density_g_per_cm3": 6.84, "volume_Å3_per_atom": 22.72, "magnetic_order": "none", "formation_energy_with_spin_orbit_eV_per_atom": -0.532, "band_gap_with_spin_orbit_eV": 0.0, "states_at_fermi_level_with_spin_orbit_per_eV_per_atom": 0.77, "dimensions_of_bonding": 3, "is_polar": false, "nearest_neighbours_Å": {"Y–Zn": 3.06, "Y–Au": 3.09}, "neighbours": {"Y1": "4 Au at 3.09 Å, 4 Zn at 3.12 Å and 6 Y (1 at 3.55 and 5 at 3.57 Å)", "Y2": "8 Zn (4 at 3.06 and 4 at 3.09 Å) and 6 Y (1 at 3.55, 1 at 3.56 and 4 at 3.57 Å)", "Au": "8 Y at 3.09 Å and 4 Au at 3.57 Å", "Zn1": "8 Y at 3.09 Å", "Zn2": "8 Y (4 at 3.06 and 4 at 3.12 Å)"}, "shortest_distances_of_other_pairs_Å": {"Zn–Zn": 3.51, "Au–Zn": 3.61}, "lowest_mixture_of_other_formulas": [{"formula": "Y2Au", "space_group": "Pnma", "share_of_atoms": 0.375, "formation_energy_eV_per_atom": -0.709, "structure_is_from": "the Materials Project"}, {"formula": "YZn2", "space_group": "Imma", "share_of_atoms": 0.375, "formation_energy_eV_per_atom": -0.453, "structure_is_by_analogy": true}, {"formula": "YZn", "space_group": "Pm-3m", "share_of_atoms": 0.25, "formation_energy_eV_per_atom": -0.385, "structure_is_from": "the Materials Project"}], "energy_above_that_mixture_meV_per_atom": 8}, "structure": {"cell": {"a": 3.574, "c": 14.227}, "sites": [["Y", "2g", 0, 0, 0.1254], ["Y", "2g", 0, 0, 0.3751], ["Au", "1c", 0.5, 0.5, 0], ["Zn", "1d", 0.5, 0.5, 0.5], ["Zn", "2h", 0.5, 0.5, 0.2534]], "relaxed_in": "r²SCAN", "before_relaxation": {"source": "a calculated one from the Alexandria database", "space_group": "P4/mmm", "cell": {"a": 3.599, "c": 14.245}, "sites": [["Y", "2g", 0, 0, 0.1258], ["Y", "2g", 0, 0, 0.3756], ["Au", "1c", 0.5, 0.5, 0], ["Zn", "1d", 0.5, 0.5, 0.5], ["Zn", "2h", 0.5, 0.5, 0.254]]}}, "notes_on_the_results": {"notes": ["The relaxed crystal is itself among the listed phases, one from Alexandria.", "No lower state came from starting with parallel or opposed spins."]}, "run_times": {"relaxation_and_ground_state": ["The learned potential PET-MAD, first guess at the structure, which DFT may not use (8 atoms): 8 s on 4 vCPUs (Intel Xeon).", "r²SCAN single point, 12 runs: from 8 s (8 atoms, 200 k-points, light settings) to 40 s (16 atoms, 98 k-points, spin-polarised, light settings) on 4 vCPUs (AMD EPYC), summing to 3.9 min.", "r²SCAN single point (16 atoms, 128 k-points, spin-polarised, light settings): 14 s on 16 vCPUs (AMD EPYC).", "r²SCAN relaxation (8 atoms, 256 k-points, 4 steps): 25 s on 4 vCPUs (AMD EPYC).", "r²SCAN relaxation (8 atoms, 484 k-points, 4 steps): 11 s on 16 vCPUs (AMD EPYC).", "r²SCAN single point with band energies (8 atoms, 256 k-points, bands at 141 k-points): 10 s on 16 vCPUs (AMD EPYC).", "r²SCAN single point with density of states (8 atoms, 98 k-points, 784-point k-mesh for the density of states): 18 s on 4 vCPUs (AMD EPYC).", "r²SCAN+SOC single point with density of states (8 atoms, 98 k-points, 784-point k-mesh for the density of states): 17 s on 16 vCPUs (AMD EPYC).", "Together these used 33 vCPU-minutes."]}}